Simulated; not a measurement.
{"formula": "LaPdBi", "space_group": "P6_3/mmc", "property": "Bader charges", "method": {"name": "r²SCAN+rVV10, with Bader's analysis of the density", "program": "our DFT code", "known_error": "In our tests on over 100 crystals, our DFT code's and VASP's mean charges of an element differed by 0.01 e in the median, and by about 0.3 e at most, in perchlorates, where our DFT code's match a calculation with all the electrons."}, "notes": ["A Bader charge is not an oxidation state: in a salt it's usually smaller, and in an alloy it also counts how the atoms share the space.", "Our own script averages the atoms' charges, and gives any maximum of the density on a bond between two like atoms of a non-metal or metalloid to those atoms.", "Electrons between the atoms, as in an electride, count as an atom's unless the density has a maximum there.", "The values leave out spin–orbit coupling."], "values": {"mean_charges_e": {"La": 1.58, "Pd": -0.82, "Bi": -0.76}, "mean_basin_volumes_Å3": {"La": 23.1, "Pd": 24.3, "Bi": 31.5}}, "structure": {"cell": {"a": 4.723, "c": 8.166}, "sites": [["La", "2a", 0, 0, 0], ["Pd", "2c", "1/3", "2/3", 0.25], ["Bi", "2d", "1/3", "2/3", 0.75]], "relaxed_in": "r²SCAN+rVV10", "starting_structure": "a calculated one from the Open Quantum Materials Database"}, "ground_state": {"method": "r²SCAN+rVV10", "program": "our DFT code", "energy_above_hull_meV_per_atom": 63, "magnetic_order": "none"}, "notes_on_the_results": {"notes": ["The remaining notes are on the crystal's structure and ground state.", "The crystal lies 63 meV per atom above another structure of this formula, one from the Materials Project in space group F-43m.", "Spin–orbit coupling takes the ground state's density of states at the Fermi level from 0.12 to 0.15 per eV per atom."]}, "run_times": {"this_property": ["Our DFT code, r²SCAN+rVV10 single point with Bader charges (6 atoms, 726 k-points): 24 s on 4 vCPUs (Intel Xeon)."]}}